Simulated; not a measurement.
{"material": "amorphous Si₁₅Ge₅Se₈₀", "nominal_atomic_percent": {"Ge": 5.0, "Se": 80.0, "Si": 15.0}, "how_its_cells_were_made": "A learned potential (a NEP) cooled 6 melts of about 100 atoms (starting temperature 1200 K) at 0.7 K/ps, under 0.3 GPa, and another, PET-MAD, annealed them. VASP, in r²SCAN+rVV10 without spin, then relaxed each glass's atoms and volume at 0 K. The melts were cooled under a load, which was chosen to bring six trial glasses near their measured densities. So fast a quench leaves more disorder than a real glass has, and the composition may really crystallise or unmix.", "cell": "Number 6 of 6. One cell's values scatter about the glass's.", "atoms_in_the_cell": {"Ge": 5, "Se": 80, "Si": 15}, "structure": {"method": "A learned potential's quench, last relaxed in r²SCAN+rVV10 by our DFT code.", "cubic_cell_side_angstrom": 14.651, "positions_angstrom": {"Ge": [[3.46, 1.34, 6.81], [5.62, 7.6, 2.17], [10.68, 8.28, 8.09], [1.49, 5.37, 6.32], [12.12, 10.27, 10.74]], "Se": [[9.07, 10.17, 13.0], [7.71, 7.71, 3.34], [0.86, 3.46, 7.62], [4.85, 1.39, 4.83], [0.16, 6.18, 4.52], [1.46, 5.54, 2.68], [12.79, 9.45, 2.43], [0.21, 11.89, 6.05], [14.28, 10.5, 11.68], [5.94, 7.25, 8.3], [3.73, 10.34, 0.76], [3.37, 11.33, 11.78], [11.63, 2.87, 13.69], [3.68, 13.84, 7.82], [1.76, 13.27, 4.99], [8.93, 9.81, 8.69], [9.88, 6.3, 14.14], [10.79, 8.88, 12.14], [3.7, 4.97, 5.57], [3.93, 0.47, 11.46], [9.6, 12.62, 3.37], [9.33, 13.43, 6.93], [6.79, 11.03, 3.52], [2.97, 14.15, 1.82], [6.7, 13.06, 10.0], [2.97, 1.88, 1.7], [7.17, 7.89, 11.5], [1.28, 7.09, 7.96], [2.3, 8.79, 6.7], [5.0, 5.29, 2.05], [8.8, 4.34, 11.59], [12.4, 1.0, 6.82], [0.15, 2.73, 14.07], [10.79, 3.16, 3.83], [4.09, 8.26, 3.86], [2.25, 5.9, 13.96], [5.02, 4.85, 11.3], [10.52, 8.79, 2.38], [3.3, 7.86, 11.01], [9.59, 13.47, 14.35], [6.85, 2.11, 1.38], [10.55, 4.94, 5.33], [0.96, 13.43, 2.71], [0.88, 13.52, 9.86], [9.18, 2.63, 8.12], [8.7, 5.61, 2.9], [9.56, 6.33, 8.86], [0.65, 9.71, 5.29], [9.6, 2.44, 0.3], [13.35, 10.15, 0.26], [11.34, 12.44, 10.1], [6.41, 14.42, 1.43], [10.96, 8.3, 5.74], [3.9, 2.95, 8.5], [6.17, 14.17, 5.15], [13.24, 5.97, 12.73], [7.27, 13.72, 14.05], [11.52, 10.59, 5.88], [1.19, 1.64, 6.15], [1.32, 4.49, 10.9], [1.04, 13.49, 13.38], [12.38, 5.43, 1.8], [4.96, 12.25, 4.26], [9.77, 11.23, 0.33], [6.21, 2.78, 13.87], [8.87, 0.9, 11.52], [7.71, 10.29, 5.61], [5.91, 11.08, 8.97], [0.4, 8.56, 14.47], [5.35, 8.76, 0.09], [3.63, 10.98, 9.48], [12.03, 2.72, 10.17], [12.24, 13.59, 11.96], [6.0, 1.9, 8.91], [11.69, 13.59, 4.02], [12.24, 4.69, 6.99], [12.78, 8.81, 9.0], [2.48, 2.2, 14.11], [1.93, 9.03, 1.5], [9.19, 1.64, 4.69]], "Si": [[8.35, 2.59, 13.01], [5.34, 6.98, 10.5], [11.46, 2.76, 7.95], [2.99, 5.75, 11.8], [9.74, 2.66, 10.34], [11.8, 5.08, 14.25], [10.42, 6.59, 1.7], [14.34, 12.78, 11.67], [5.04, 14.57, 9.51], [9.52, 11.67, 5.45], [0.5, 4.74, 13.03], [3.49, 6.06, 3.58], [2.42, 13.42, 11.55], [10.64, 0.15, 5.65], [7.91, 7.84, 9.34]]}}, "density": {"method": "The volume that VASP's r²SCAN+rVV10 gave after the learned potential's quench.", "known_error": "It was about 4% under the measured density in 32 chalcogenide glasses and films.", "g_per_cm3": 3.75}, "thermal_conductivity": {"method": "Calculated by the harmonic theory of Allen and Feldman, in r²SCAN+rVV10 without spin, by our plane-wave PAW DFT code. That relaxed the cell's atoms again at its volume, to 0.003 eV/Å, and found its force constants by perturbation theory, at 300 eV and Γ. They were interpolated to 4×4×4 wavevectors, with the long-ranged forces of the Born charges. A mode's diffusivity sums its couplings to the others by the heat flux, and we gave that sum's delta function a Gaussian's standard deviation of 0.41 meV, which is four spacings of the lower half of the modes. The modes have Bose–Einstein statistics, and the structure is frozen at every temperature. Anharmonicity, the long free paths of sound waves, any electrons' heat and a film's interfaces are left out.", "known_error": "It usually reads low, and it failed its check on changes. For about 35 chalcogenide glasses and films at room temperature, it gave a median of about 0.75 of the measured value, and 0.6 to 1.15 for eight in ten. Most bulk selenides read about 0.7, as did Ge₂Sb₂Te₅, the best-measured film, while one laboratory's films and two Te-rich glasses mostly read high. It followed the changes among bulk Ge–Ga–Se glasses, but among like tellurides it did worse than assuming none. Other temperatures are unchecked, and many such glasses soften or crystallise below 600 K.", "at_300_k_w_per_m_k": 0.135, "along_x_y_and_z_at_300_k_w_per_m_k": [0.139, 0.142, 0.125], "by_temperature_w_per_m_k": {"100 K": 0.122, "150 K": 0.129, "200 K": 0.132, "250 K": 0.134, "300 K": 0.135, "400 K": 0.137, "500 K": 0.137, "600 K": 0.138}}, "dielectric_response": {"method": "Perturbation theory in r²SCAN+rVV10 by our DFT code, on one shifted k-point, with the ions' part from the harmonic modes at Γ. One soft mode can dominate that part in a cell.", "known_error": "These weren't checked against measurements, and defect levels in a quenched cell's gap can inflate them. In 99 chalcogenide cells the electronic constant was a median 6% above that of a method in VASP, and the static one 9%.", "electronic_dielectric_constant": 5.62, "static_dielectric_constant": 7.01, "mean_born_charges_e": {"Ge": 2.25, "Se": -0.56, "Si": 2.22}}, "run_times": ["r²SCAN+rVV10 relaxation, perturbation theory with a field and Allen–Feldman sums in our DFT code (100 atoms): 1,178 s on 16 vCPUs (AMD EPYC)."]}